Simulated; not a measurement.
{"formula": "Mg3Sb2", "space_group": "P-3m1", "property": "doping limits", "method": {"name": "r²SCAN+rVV10 supercells of the charged native defects, at one k-point, corrected for their size, and set against HSE06's band edges", "program": "VASP 6.6.1, with our DFT code for the band edges and the permittivity, and pydefect 0.10.1 for the correction", "known_error": "Where two crystals' limits differed by 0.75 eV or more, the one with the lower value had reached the higher measured carrier density in 26 of 26 p-type pairs, mostly against three oxides, and 36 of 47 n-type ones, and in wide gaps the limits can be too hopeful by 0.7 eV or more."}, "notes": ["The limits are from vacancies of Mg and Sb; interstitial Mg and Sb; the antisites Sb on Mg and Mg on Sb. Net charges are in brackets, with any spin. With its electrons paired, each is taken at its usual charges, or, if it has none, at growing charges of both signs, up to one that is too great for it, and beyond 4 only as far as its ions' full charges lead. Unpaired electrons are tried where one of those states has a level for them. A listed state needn't be the defect's stable one anywhere in the gap, and at a high charge may include carriers that the host traps beside it. The supercell has 50 atoms, and its images lie 10.7 Å apart. There, at one mean-value k-point, away from Γ, VASP relaxed 54 defect structures with PBEsol, and then, with r²SCAN+rVV10, each defect's best at each charge that it held. A relaxation stops, often at its first step in the second functional, once it is predicted to gain under 4 meV more in the first or 8 meV in the second, and that gain is counted. One that runs out of steps may have up to 50 meV left. The size correction (after Kumagai and Oba) uses a static permittivity of 25 to 27 by axis.", "A limit is the Fermi level at which the first of these native defects costs nothing, and says nothing of whether a dopant dissolves or is shallow.", "The remaining notes are on the crystal's structure and ground state.", "A real form can lie above another if it is made at high pressure or temperature. DFT can also misrank two forms, as r²SCAN puts rutile above anatase, and hcp Co above bcc.", "Without spin–orbit coupling, a narrow gap in r²SCAN+rVV10 of a compound of Sb, Te, Hg or Tl can be too wide as well as too narrow.", "With spin–orbit coupling a gap in r²SCAN+rVV10 is usually too narrow, so it needn't be nearer the real one than the gap without."], "caution": "The crystal's structure or ground state is in some doubt; see the notes after the results.", "structure": {"cell": {"a": 4.554, "c": 7.216}, "sites": [["Mg", "1a", 0, 0, 0], ["Mg", "2d", "1/3", "2/3", 0.3666], ["Sb", "2d", "1/3", "2/3", 0.7721]], "relaxed_in": "r²SCAN+rVV10", "starting_structure": "a measured one from the Crystallography Open Database"}, "values": {"host_band_gap_eV": 0.62, "p_type_limit_above_valence_band_eV": -0.51, "n_type_limit_below_conduction_band_eV": -0.31, "growth_for_these_limits": "the best for each doping"}, "ground_state": {"method": "r²SCAN+rVV10", "program": "our DFT code", "energy_above_hull_meV_per_atom": 7, "magnetic_order": "none"}, "notes_on_the_results": {"notes": ["Aligned by the mean electrostatic potential, HSE06's valence-band top lies 0.16 eV below r²SCAN+rVV10's, and its conduction-band bottom 0.06 eV below r²SCAN+rVV10's, whose gap is 0.52 eV with the supercell's settings. These values leave out spin–orbit coupling, which narrows the ground state's gap by 0.12 eV. The chemical potentials are bounded by the crystal's competing phases, calculated in our DFT code with r²SCAN+rVV10 at 0 K. Any lower form of its own formula is ignored.", "p-type limit: −0.51 eV, counted from the valence-band top into the gap, and so inside the band. Only with the Fermi level there would interstitial Mg (2+) cost nothing. This is in the growth that favours p-type doping most, with chemical potentials, counted from the elements at 0 K, of −0.81 eV for Mg and 0.00 eV for Sb, in equilibrium with elemental Sb.", "In that growth, with the Fermi level at the valence-band top, the formation energies, in the order in which the donors would pin it, are 1.02 eV for interstitial Mg (2+), 0.57 eV for Sb on Mg (+), 2.12 eV for interstitial Sb (3+), 3.09 eV for Mg on Sb (3+), 3.17 eV for Mg on Sb (2+, spin 1/2), 1.79 eV for interstitial Sb (+), 2.21 eV for the Sb vacancy (+) and 3.53 eV for Mg on Sb (+). Where a defect costs more at a greater charge, by these energies it never takes that charge with the Fermi level in the gap. Interstitial Mg (2+) has 6 Mg at 3.00 to 3.03 Å and 6 Sb at 3.13 to 3.25 Å.", "n-type limit: −0.31 eV, counted from the conduction-band bottom into the gap, and so inside the band. Only with the Fermi level there would the Mg vacancy (2−) cost nothing. This is in the growth that favours n-type doping most, with chemical potentials, counted from the elements at 0 K, of 0.00 eV for Mg and −1.21 eV for Sb, in equilibrium with elemental Mg.", "In that growth, with the Fermi level at the conduction-band bottom, the formation energies, in the order in which the acceptors would pin it, are 0.63 eV for the Mg vacancy (2−), 1.99 eV for Mg on Sb (−) and 2.63 eV for interstitial Sb (−). Around the Mg vacancy (2−), its 6 nearest Sb (at first 3.10 Å away) move about 0.1 Å outwards, and its 6 nearest Mg (at first 3.73 Å away) move about 0.15 Å inwards.", "The Sb vacancy (3+), the Sb vacancy (2+), Sb on Mg (3+), Sb on Mg (2+), Mg on Sb (5+) and Mg on Sb (4+) are left out, since each doesn't hold that charge here, and takes electrons from the valence band or from distant atoms. The Sb vacancy (3−), the Sb vacancy (−), the Sb vacancy (2−), interstitial Sb (3−), interstitial Sb (2−), Mg on Sb (3−) and Mg on Sb (2−) are left out, since each doesn't hold that charge here, and gives electrons to the conduction band or to distant atoms. Whether a defect holds a charge was tested only in PBEsol or r²SCAN, so a state that is left out might be held with the Fermi level between r²SCAN's band edge and HSE06's. The p-type limit lies beyond r²SCAN's own band edge, so such a state could pin the Fermi level sooner. A hole or an electron in a wide orbital that is made of a band's own states is taken to move with that band's edge from r²SCAN to HSE06. The formation energies above include that change, which is −0.12 eV for Mg on Sb (−).", "The remaining notes are on the crystal's structure and ground state.", "The crystal lies 7 meV per atom above another structure of this formula, one from the Materials Project in space group Ia-3."]}, "run_times": {"this_property": ["Our DFT code, r²SCAN single point, 2 runs (5 atoms): 3 s (100 k-points) and 4 s (320 k-points) on 4 vCPUs (AMD EPYC).", "Our DFT code, r²SCAN single point with band energies, 4 runs (5 atoms): from 4 s (240 k-points, bands at 12 k-points) to 7 s (240 k-points, bands at 118 k-points) on 4 vCPUs (AMD EPYC), summing to 23 s.", "Our DFT code, HSE06 single point with band energies (5 atoms, 144 k-points, bands at 2 k-points): 33 s on 16 vCPUs (AMD EPYC).", "Our DFT code, r²SCAN DFPT Γ-point phonons, permittivity and Born charges with their ground state (5 atoms, 144 k-points, 1,152-point k-mesh for the density and further k-points of its own for the field's response): 46 s on 16 vCPUs (AMD EPYC).", "pydefect, finite-size charge corrections, 65 runs: 2 to 3 s each on 4 vCPUs, summing to 2.9 min.", "Its runs, timed or not, include those on the perfect crystal, and any on an element, but not those behind its hull of competing phases."]}}